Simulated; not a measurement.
{"formula": "VN", "space_group": "Fm-3m", "property": "relaxed structure and ground state", "method": {"name": "vdW-DF2", "program": "VASP 6.6.1", "in_general": "The crystal is relaxed with density functional theory in VASP, a plane-wave PAW code, using vdW-DF2, a nonlocal van der Waals functional, with spin. DFT starts from a learned potential's guess (PET-MAD or PET-OMat) where that lies near the starting structure, and from the starting structure too where the guess goes far. A few collinear magnetic orders are tried wherever a moment survives, and the relaxation keeps the starting symmetry unless such an order lowers it. All this is at 0 K, for perfectly ordered crystals, without zero-point energy, spin–orbit coupling or a Hubbard U. VASP gives the energies, forces and stresses, and our own optimiser moves the atoms and the cell, with the stress corrected for the finite cutoff.", "caveats": ["This functional's exchange is a GGA's, which makes a magnetic insulator's gap far too narrow, or closes it. In our test rev-vdW-DF2 gave NiCl₂ 1.0 eV, where HSE06 gave 4.2."]}, "notes": ["This functional's exchange is a GGA's, which makes a magnetic insulator's gap far too narrow, or closes it. In our test rev-vdW-DF2 gave NiCl₂ 1.0 eV, where HSE06 gave 4.2."], "values": {"volume_Å3_per_atom": 9.44, "density_g_per_cm3": 5.71, "formation_energy_eV_per_atom": -0.924, "band_gap_eV": 0.0, "magnetic_order": "antiferromagnetic", "net_spin_moment_μB_per_formula_unit": 0.0, "largest_atomic_spin_moment_μB": 0.78}, "structure": {"cell": {"a": 4.227}, "sites": [["V", "4a", 0, 0, 0], ["N", "4b", 0.5, 0.5, 0.5]], "relaxed_in": "vdW-DF2", "starting_structure": "a measured one from the Crystallography Open Database", "before_relaxation": {"space_group": "Fm-3m", "cell": {"a": 4.133}, "sites": [["V", "4a", 0, 0, 0], ["N", "4b", 0.5, 0.5, 0.5]]}}, "measured": ["Measured at an unlisted temperature: a = 4.133 Å (Sharygin et al., Minerals, 2020; COD 1557477). The relaxed volume is 7.0% larger."], "notes_on_the_results": {"notes": ["Relaxed VN: space group Fm-3m, 2 atoms in the primitive cell, 9.44 Å³ per atom, 5.71 g/cm³", "Neighbours: V has 6 N at 2.11 Å and 12 V at 2.99 Å [VN₆ octahedron]. N has 6 V at 2.11 Å.", "Formation energy: −0.924 eV per atom, from bcc V (space group Im-3m) and N₂ molecules.", "Magnetism: antiferromagnetic, with no net moment. Spins are opposed in 2/3 of the V–V pairs at 2.99 Å and in none at 4.23 Å. The spins form alternating (100) layers, 2.1 Å apart. The pairs that N bridges at over 140° are V–N–V at 4.23 Å (180°), all parallel. The moments within atomic spheres, whose radii are about 0.4 of each atom's shortest bond and so grow with it, are V ±0.78 μB.", "This is the lowest state found from six collinear starts. On the structure relaxed from parallel spins, rougher runs with fewer k-points give the states these energies in meV per V, by the share of V–V pairs that are opposed: this order (2/3 at 2.97 Å and none at 4.21 Å), −20; 2/3 at 2.97 Å and 1/3 at 4.21 Å (0.6 μB on V), −11.1; half at 2.97 Å and all at 4.21 Å, −6.2; no moments, 0. With each relaxed and with the full k-points, this state lies 26 meV per V below the state without moments.", "This order strains the crystal by up to 1.3%, which is averaged out in the structure above. Before that averaging, V has 6 N (4 at 2.10 and 2 at 2.14 Å).", "Band gap (vdW-DF2): none, so it is a metal. The density of states at the Fermi level, averaged over about 0.1 eV, is 1.00 per eV per atom."]}, "run_times": {"this_calculation": ["VASP, vdW-DF2 single point, 10 runs (light settings): from 11 s (2 atoms, 13×13×13 k-mesh) to 1.8 min (8 atoms, 864 k-points, spin-polarised) on 16 vCPUs, summing to 6.1 min.", "The learned potential PET-OMat, finite-difference Hessian to precondition DFT's relaxation, 7 runs: from 6 s to 9 s (both of those: 2 atoms) on 4 vCPUs (AMD EPYC), summing to 56 s.", "VASP, vdW-DF2 relaxation, 7 runs: from 47 s (2 atoms, 18×18×18 k-mesh, 3 steps) to 3.9 min (4 atoms, 2,916 k-points, spin-polarised, 4 steps) on 16 vCPUs, summing to 12 min.", "VASP, vdW-DF2 single point with band energies (4 atoms, 2,916 k-points, bands at 270 k-points, spin-polarised): 1.9 min on 16 vCPUs (AMD EPYC).", "Together these used 5.3 vCPU-hours."]}}